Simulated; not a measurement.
{"material": "amorphous B₅₃Al₃₅Zn₁₂ oxide", "family": "silicate glasses and oxynitrides", "design": {"base": "B", "second": "Al", "second_percent": 35, "third": "Zn", "third_percent": 12, "fourth": null, "fourth_percent": 0, "nitrogen": 0}, "nominal_atomic_percent": {"Al": 14.34, "B": 21.72, "O": 59.02, "Zn": 4.92}, "method": "One cell of this glass, which learned potentials quenched from the melt and DFT then relaxed. One cell's values scatter about the glass's. Springs kept the hot anions from pairing. So fast a quench leaves more disorder than a real glass has, and the composition may really crystallise or unmix. VASP then calculated the cells in r²SCAN+rVV10 at one k-point, without spin. A cell counts as relaxed if no force is over 0.15 eV/Å. A learned potential proposes how the ions follow a strain or a field, and directions in which it slides are pinned. That can leave one cell's modulus a fifth too high. The moduli are Voigt's averages, an upper bound. Neighbours are counted within 1.32 times the cation's usual distance to its three nearest anions, and their means are over the cations. The mean bond length averages each kind of bond's median. The formation energy is from the elements' crystals and molecules, whose runs had their own cutoff and k-meshes, with no correction. The electrons' responses are plain r²SCAN's. The spectrum is of independent electrons on a finer mesh, with the empty bands raised by HSE06's shift. Tauc's line is fitted where α is 30,000 to 200,000 per cm, and no gap is given where it ends well below the cells' lowest transitions. The index is at 633 nm, from ε∞ in a finite field, with that spectrum's dispersion.", "check_against_measurements": {"summary": "Against measurements on dense films and bulk glasses of oxides and oxynitrides, this method's mean error, and its root-mean-square error in a change, were: density 1% low and 5% (45 cases); Young's modulus 18% low and 21% (29 cases); index 1% high and 3% (34 cases); dielectric constant κ 3% low and 37% (76 cases); Tauc gap 13% low and 23% (31 cases, and 1 with no value). Over amorphous materials of all sorts, they were 1% high and 2% for 50 bond lengths, and 1% high and 13% for 53 coordination numbers. No formation energy or thermal conductivity was compared.", "properties": {"density": {"bar": "met", "least_change_taken_as_resolved": "12%"}, "Young's modulus": {"bar": "missed, with an error in a change of 21% (23% among films), against a bar of 11% and 64% for predicting no change", "least_change_taken_as_resolved": "26%"}, "refractive index": {"bar": "missed, with an error in a change of 4.1% among films, against a bar of 3.5% and 19% for predicting no change", "least_change_taken_as_resolved": "7%"}, "dielectric constant κ": {"bar": "missed, with an error in a change of 37% (45% among films), against a bar of 15% and 90% for predicting no change", "least_change_taken_as_resolved": "57%"}, "Tauc gap": {"bar": "missed, with an error in a change of 23%, against a bar of 9% and 39% for predicting no change", "least_change_taken_as_resolved": "26%"}, "mean bond length": {"bar": "missed, with an error in a change of 2.7% among films, against a bar of 2% and 22% for predicting no change", "least_change_taken_as_resolved": "4%"}, "mean coordination number": {"bar": "missed, with an error in a change of 13% (15% among films), against a bar of 10% and 69% for predicting no change", "least_change_taken_as_resolved": "17%"}}}, "atoms_in_the_cell": {"Al": 14, "B": 22, "O": 59, "Zn": 5}, "density_g_per_cm3": 2.869, "youngs_modulus_gpa": 69.846, "mean_coordination": 3.78, "mean_bond_length_angstrom": 1.645, "formation_energy_ev_per_atom": -2.647, "static_dielectric_constant": 6.639, "refractive_index": 1.617, "tauc_gap_ev": 6.039, "bulk_modulus_gpa": 48.037, "shear_modulus_gpa": 27.768, "electronic_dielectric_constant": 2.58, "hse06_gap_between_levels_at_gamma_ev": 5.647, "failures": [], "structure_from_the_learned_potential": {"cubic_cell_side_angstrom": 10.324, "positions_angstrom": {"Al": [[9.844, 0.792, 8.319], [7.921, 7.762, 8.656], [0.032, 5.87, 9.027], [6.909, 6.675, 4.849], [8.041, 1.308, 3.77], [3.733, 8.601, 8.456], [4.568, 9.681, 5.147], [0.419, 8.532, 7.716], [4.83, 4.869, 6.057], [5.634, 6.584, 1.914], [7.262, 4.371, 2.47], [9.402, 6.541, 1.932], [6.032, 2.358, 9.078], [3.522, 4.568, 3.184]], "B": [[2.526, 6.701, 8.671], [4.783, 9.351, 2.349], [0.25, 10.062, 0.166], [9.765, 6.805, 4.49], [0.928, 2.118, 9.859], [6.259, 9.258, 7.279], [1.969, 2.856, 1.62], [5.759, 2.993, 4.592], [4.149, 7.277, 5.042], [2.468, 8.546, 5.887], [7.223, 1.694, 1.246], [1.88, 1.86, 7.286], [2.013, 0.779, 5.056], [2.875, 9.8, 0.631], [9.65, 3.415, 8.496], [8.488, 8.725, 0.833], [6.563, 1.289, 6.403], [3.889, 3.107, 7.961], [6.762, 5.197, 9.873], [1.006, 4.917, 4.511], [0.154, 2.987, 3.47], [8.835, 0.123, 5.701]], "O": [[3.406, 0.768, 5.019], [6.563, 5.901, 3.299], [5.432, 7.777, 4.959], [5.18, 9.923, 3.491], [5.457, 9.17, 8.373], [8.107, 7.684, 1.597], [6.79, 3.98, 9.23], [7.388, 0.79, 2.225], [4.152, 5.771, 2.169], [4.684, 3.91, 4.489], [4.643, 4.154, 7.566], [7.713, 2.999, 1.286], [9.004, 10.072, 4.404], [10.267, 7.38, 3.282], [1.17, 8.453, 6.084], [8.907, 4.977, 2.557], [7.786, 8.972, 9.973], [10.226, 1.178, 10.31], [3.872, 6.842, 8.72], [5.71, 2.197, 5.673], [6.44, 1.307, 0.152], [6.786, 3.012, 3.695], [7.119, 6.26, 9.072], [9.659, 9.41, 1.146], [9.459, 10.096, 6.866], [6.524, 5.399, 6.026], [0.014, 9.604, 9.108], [9.18, 2.341, 7.898], [5.913, 10.16, 6.237], [9.98, 5.909, 0.4], [4.299, 2.325, 8.97], [6.511, 5.347, 0.888], [0.621, 3.575, 4.59], [8.549, 7.166, 4.946], [0.761, 3.248, 2.165], [3.456, 9.079, 6.717], [3.782, 6.158, 5.62], [1.271, 1.514, 8.484], [1.548, 9.863, 0.756], [7.84, 1.166, 5.627], [6.714, 1.512, 7.742], [3.681, 9.627, 9.908], [0.14, 5.807, 5.102], [2.091, 5.249, 3.839], [1.718, 5.635, 8.703], [1.93, 8.002, 8.549], [1.38, 1.157, 6.211], [2.783, 2.827, 7.165], [7.322, 8.46, 7.172], [9.582, 7.285, 8.226], [9.337, 4.687, 8.122], [3.168, 8.252, 4.66], [0.183, 3.377, 9.613], [3.593, 9.961, 1.853], [5.378, 8.365, 1.605], [9.445, 2.198, 3.41], [2.038, 2.343, 0.383], [3.106, 2.934, 2.424], [1.414, 0.437, 3.872]], "Zn": [[7.507, 4.882, 7.52], [3.245, 1.089, 3.08], [5.868, 9.732, 10.221], [9.562, 3.883, 1.008], [0.107, 9.375, 3.265]]}}, "structure_relaxed_by_dft": {"cubic_cell_side_angstrom": 10.297, "positions_angstrom": {"Al": [[9.798, 0.767, 8.328], [7.871, 7.724, 8.62], [0.026, 5.875, 8.986], [6.914, 6.698, 4.857], [8.04, 1.289, 3.768], [3.674, 8.589, 8.399], [4.53, 9.694, 5.133], [0.365, 8.525, 7.641], [4.802, 4.918, 6.067], [5.693, 6.594, 1.943], [7.273, 4.349, 2.488], [9.401, 6.514, 1.927], [6.019, 2.323, 9.064], [3.551, 4.597, 3.201]], "B": [[2.506, 6.662, 8.587], [4.784, 9.364, 2.348], [0.225, 9.994, 0.189], [9.764, 6.817, 4.486], [0.937, 2.078, 9.847], [6.211, 9.232, 7.248], [2.015, 2.848, 1.617], [5.769, 3.01, 4.623], [4.142, 7.29, 4.958], [2.435, 8.536, 5.815], [7.194, 1.667, 1.263], [1.85, 1.844, 7.26], [1.998, 0.82, 5.018], [2.841, 9.761, 0.641], [9.628, 3.395, 8.484], [8.421, 8.668, 0.844], [6.559, 1.271, 6.412], [3.86, 3.108, 7.934], [6.731, 5.159, 9.863], [1.003, 4.898, 4.52], [0.176, 2.955, 3.468], [8.838, 0.088, 5.69]], "O": [[3.397, 0.83, 5.015], [6.608, 5.882, 3.317], [5.43, 7.786, 4.891], [5.158, 9.973, 3.486], [5.403, 9.139, 8.337], [8.051, 7.615, 1.606], [6.765, 3.944, 9.208], [7.368, 0.757, 2.24], [4.184, 5.842, 2.244], [4.687, 3.925, 4.511], [4.587, 4.183, 7.562], [7.689, 2.971, 1.294], [9.03, 10.032, 4.393], [10.266, 7.367, 3.261], [1.137, 8.441, 6.01], [8.928, 4.94, 2.551], [7.73, 8.921, 9.951], [10.191, 1.151, 0.008], [3.851, 6.83, 8.655], [5.733, 2.232, 5.719], [6.391, 1.284, 0.176], [6.788, 3.003, 3.71], [7.079, 6.231, 9.066], [9.589, 9.361, 1.165], [9.446, 10.026, 6.871], [6.5, 5.43, 6.032], [10.291, 9.54, 9.104], [9.158, 2.318, 7.883], [5.875, 10.15, 6.216], [9.979, 5.924, 0.386], [4.289, 2.29, 8.914], [6.489, 5.305, 0.911], [0.602, 3.555, 4.604], [8.551, 7.196, 4.936], [0.809, 3.23, 2.174], [3.418, 9.072, 6.66], [3.764, 6.195, 5.584], [1.263, 1.47, 8.467], [1.512, 9.779, 0.808], [7.829, 1.121, 5.616], [6.732, 1.446, 7.762], [3.616, 9.584, 9.867], [0.147, 5.804, 5.111], [2.086, 5.212, 3.835], [1.697, 5.593, 8.616], [1.888, 7.966, 8.456], [1.345, 1.155, 6.177], [2.74, 2.827, 7.144], [7.268, 8.422, 7.134], [9.524, 7.259, 8.165], [9.303, 4.665, 8.119], [3.158, 8.275, 4.589], [0.2, 3.346, 9.599], [3.597, 9.973, 1.832], [5.386, 8.371, 1.622], [9.433, 2.174, 3.375], [2.057, 2.288, 0.394], [3.173, 2.974, 2.392], [1.437, 0.489, 3.813]], "Zn": [[7.485, 4.846, 7.497], [3.331, 1.144, 3.072], [5.811, 9.69, 10.187], [9.558, 3.837, 1.009], [0.145, 9.382, 3.195]]}}, "run_times": ["melt and quench on the learned potential PET-MAD-S 1.6 (with VASP's single points, to correct its pressure), 6 runs (100 atoms): 5,020 to 5,457 s each on 4 vCPUs (Intel Xeon).", "r²SCAN+rVV10 relaxation in VASP, 6 runs (100 atoms): 529 to 2,251 s each on 16 vCPUs (AMD EPYC).", "r²SCAN response to a field in VASP, 4 runs (100 atoms): 1,202 to 1,874 s each on 16 vCPUs (AMD EPYC).", "r²SCAN+rVV10 force constants in VASP, 4 runs (100 atoms): 728 to 1,539 s each on 16 vCPUs (AMD EPYC, Intel Xeon).", "r²SCAN+rVV10 elastic constants in VASP, 6 runs (100 atoms): 1,162 to 1,714 s each on 16 vCPUs (AMD EPYC, Intel Xeon).", "HSE06 levels in VASP, 4 runs (100 atoms): 119 to 166 s each on 16 vCPUs (AMD EPYC).", "r²SCAN optical spectrum in VASP, 4 runs (100 atoms): 391 to 638 s each on 16 vCPUs (AMD EPYC, Intel Xeon)."]}